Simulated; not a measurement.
{"formula": "TaW3", "space_group": "P4/mmm", "property": "phonon-limited electrical resistivity", "method": {"name": "Harmonic phonons and their coupling to the electrons by linear response in r²SCAN, without spin–orbit coupling, and then the Boltzmann equation, whose result our own script scales to the converged plasma energy", "program": "dft", "known_error": "In our tests it gave 0.35 to 1.6 times the measured resistivities of 37 compounds, and typically 0.85 times."}, "notes": ["Its metals are perfectly ordered here, and a real alloy of them may not be. The resistivity is the ordered model's. Scattering by disorder is left out, and can far outweigh the phonons', so the disordered alloy's may be many times higher.", "The mesh of phonons stands for a supercell 11 Å wide. The electrons' smearing of 0.4 eV, with which the phonons were calculated, can hide a weak charge-density wave. For the sums over the Fermi surface, the phonons and their coupling were interpolated onto a much denser mesh.", "The resistivity that is given without an axis is the inverse of the conductivity's mean over directions, the mean free path is a mean too, and the plasma energy a root mean square.", "The mean free path isn't scaled to the converged plasma energy, and its convergence with the mesh for the Fermi surface wasn't checked. With an eighth of the points on the mesh for the Fermi surface, the resistivity comes out within 1%, and the wire's differs by under 1%. The full mesh's density of states is within 3% of the converged one. The phonons' own mesh wasn't refined.", "Spin–orbit coupling is left out, which may matter with Ta and W.", "In our tests on 20 superconductors, λ in r²SCAN was typically 1.5 times the value inferred from experiment."], "structure": {"cell": {"a": 4.518, "c": 3.197}, "sites": [["Ta", "1a", 0, 0, 0], ["W", "1c", 0.5, 0.5, 0], ["W", "2e", 0, 0.5, 0.5]], "relaxed_in": "r²SCAN", "starting_structure": "a calculated one from the Alexandria database"}, "values": {"resistivity_300K_microohm_cm": 4.2, "resistivity_by_axis_300K_microohm_cm": {"a": 4.2, "c": 4.2}, "resistivity_rise_300K_percent_per_K": 0.37, "resistivity_77K_microohm_cm": 0.56, "resistivity_of_8nm_wire_along_best_of_three_axes_300K_microohm_cm": 18, "current_weighted_mean_free_path_300K_nm": 28, "drude_lifetime_300K_fs": 26, "electronic_thermal_conductivity_by_wiedemann_franz_300K_W_per_m_K": 180, "plasma_energy_eV": 6.7, "plasma_energy_by_axis_eV": {"a": 6.6, "c": 6.8}, "root_mean_square_fermi_speed_1e6_m_per_s": 0.92, "states_of_both_spins_at_fermi_level_per_eV_per_atom": 0.32, "electron_phonon_coupling_lambda": 0.16, "transport_electron_phonon_coupling": 0.16, "phonon_energy_below_which_half_of_the_transport_coupling_lies_meV": 20, "phonon_energy_below_which_half_of_the_resistivity_at_77K_lies_meV": 19}, "ground_state": {"method": "r²SCAN", "program": "dft", "energy_above_hull_meV_per_atom": 8, "magnetic_order": "none"}, "notes_on_the_results": {"notes": ["In μΩ cm, the resistivity is 1207 times the transport coupling, λ_tr, over the square of the plasma energy in eV, times 0.95 for how fully 300 K excites the phonons, and times 0.98 for the rest: the current favours the states that scatter least, and the bands change within kT of the Fermi level. The rise with temperature and the value at 77 K are by Ziman's formula, which at 77 K lay 10 to 80% above the full Boltzmann equation in our tests.", "The wire is a square one along a, the best of three directions at right angles, whose walls scatter every electron diffusely. Wires in other directions may differ: in our two tests on cubic metals, they gave up to 7% more in NiAl, and about twice as much in ReO₃."]}, "run_times": {"this_property": ["r²SCAN single point (4 atoms, 175 k-points): 5 s on 4 vCPUs (AMD EPYC).", "r²SCAN relaxation (4 atoms, 512 k-points, 3 steps): 7 s on 4 vCPUs (AMD EPYC).", "r²SCAN relaxation (4 atoms, 3,328 k-points, 3 steps): 5 s on 16 vCPUs (AMD EPYC).", "r²SCAN DFPT electron–phonon coupling with its ground state, Boltzmann resistivity and Eliashberg equations (4 atoms, 432 k-points, 16-point q-mesh, 8,192-point fine k- and q-mesh): 7.6 min on 16 vCPUs (AMD EPYC).", "Together these used 2.1 vCPU-hours."]}}